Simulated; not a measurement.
{"title": "Selective deposition: binding and first reactions of SiH₄ [silane] on amorphous Si₂N₂O with 1.7 NH₂, 3.4 OH and 3.4 NH per nm²", "notation": "A star marks what is bound to the surface.", "series": [{"series": "Selective deposition: SiH₄ [silane] on each surface", "what_changes": "the surface"}, {"series": "Selective deposition: each precursor on amorphous Si₂N₂O with 1.7 NH₂, 3.4 OH and 3.4 NH per nm²", "what_changes": "the precursor"}], "method": {"slab": "The slab was cut from a glass that learned NEP potentials quenched from the melt, and that r²SCAN+rVV10 relaxed to zero stress. Its lower part is held, and the cut bonds there are capped with H. The learned PET-MAD-S 1.6 annealed both the glass and the slab's top, and r²SCAN+rVV10 then chose among several forms. For this record DFT relaxed all but the 43 held atoms of the slab's 115 (Si₃₅N₃₈H₂₄O₁₈), in a periodic cell of 10.92 by 10.79 Å at 90° (1.18 nm²) that is 30 Å high.", "dft": "Plane-wave PAW DFT, with a cutoff of 540 eV (around which the plane waves fade out), the Γ point alone, Gaussian smearing of 0.01 eV and a dipole correction. Each gas is one molecule in a box, at the same cutoff. Structures were converged on r²SCAN+rVV10's own forces, to 0.03 eV/Å unless a doubt says otherwise, by our optimiser, in which a learned potential only chooses the next point. Each energy is then a single point with a search for lower electronic states, magnetic ones included. The values in HSE06-D3(BJ), optB88-vdW, rev-vdW-DF2 and ωB97M-V are such single points on r²SCAN+rVV10's structures, and not those methods' own minima or saddles.", "search_for_poses": "Poses of the whole molecule were proposed by the learned potential PET-MAD-S 1.6.0 and another learned potential, from 208 starts and by brief heating. DFT relaxed 6 of the lowest. The bound state is the lowest that stayed whole, of those and of the reactions' own starts, and a lower one may exist.", "search_for_reactions": "The sorts of reaction were chosen by rule, from the molecule's groups and the face's sites. Each was searched with the potential PET-MAD (PET-MAD-S 1.6, learned from r²SCAN without spin), with D3(BJ) added, from many docked starts at a few sites of each kind and from the lowest poses, by climbing from half-made bonds and by driving them. A second search with a learned potential proposed further paths. DFT followed the likeliest paths of the likeliest sorts, going by their tops and by how firmly their products are held. A product is its own path's, and a lower one may lie at another site. A saddle has a negative curvature in DFT, and was followed down on both sides. No barrier was searched for between the gas, the bound state and a path's own start. A lower path, or another reaction altogether, may exist.", "warnings": "The optimiser's points go through the program's interface for dynamics, which can warn of a trajectory's energy whenever the search jumps to an unrelated structure. A real change of electronic state at a given structure shows against its single point, and is then listed as a doubt.", "states": "All of these are r²SCAN+rVV10's, unless a key names another method. An atom's number is its place in the cell, and a bonded neighbour is any atom within about 1.3 times the sum of the covalent radii, which at a saddle can be a mere contact. Energies count from the surface before the step, with any arriving gas far away. An imaginary wavenumber is from DFT's curvature along a direction that the optimiser's model gave, so its size is a lower limit. A slab's gap and edges are those of the whole thin slab at its k-points, surface states and underside included, so they aren't the material's own. Where a molecule has no bound empty level, its LUMO is a state of its box. The dipole is the whole cell's, and is positive where its positive end is on top. Lists of vibrations hold the other atoms still, and so can give a smaller imaginary one. Positions are those of the molecule and the atoms that hold it, with the vacuum along +z."}, "known_errors": ["This method's transition states missed our check against measurements: r²SCAN+rVV10 put 18 of 19, mostly of small molecules on silicon and metals, lower against the gas than experiments do, and was off by 0.38 eV on average (76% of their mean size, or 3.7 decades in a rate at 250 °C), and rev-vdW-DF2 by 0.30 eV (59%). A second check judged r²SCAN+rVV10's mean errors by pass marks that we fixed beforehand. Its measurements are mostly of small molecules, and its desorptions mostly of weakly bound ones, near 200 K. The 55 free-energy barriers to desorption from metals were 22% off, mostly too high, which passes, but is no better than guessing one value for all (rev-vdW-DF2 was 30% off, mostly too low, and misses). Without Au and Ag r²SCAN+rVV10's error is 32%, which would miss. The 31 on bare oxides and graphite were 18% off, which passes (rev-vdW-DF2 was 29% off, and misses). The 20 prefactors of desorption were 1.5 decades off, mostly too high, which only just passes, but is no better than guessing one value for all. The 16 free-energy barriers to a first reaction on metals were 26% off, mostly too low, which misses (rev-vdW-DF2 was 26% off, mostly too low, and misses). The 14 free-energy barriers to a layer's decomposition on metals were 51% off, mostly too high, which misses, and is no better than guessing one value for all (rev-vdW-DF2 was 50% off, and misses). The worst was four times too high, in a perfect layer that left its fragments no free site, and 3 more layers gave no value. The 10 chances that a precursor reacts at a collision were 4.2 decades off, too high in 8, which misses, and is no better than guessing one value for all (rev-vdW-DF2 was 4.0 decades off, too high in 8, and misses). About half of those references are our estimates from the dose that saturates a face, whereas the calculation is for its best site. The 12 chances that H₂ or CH₄ reacts at a collision with a metal were 1.6 decades off, too high in 12, which passes (rev-vdW-DF2 was 1.0 decades off, too high in 10, and passes). The 43 full layers' densities were 27% off, which misses. On metals the outcome was right for 42 of 43 molecules that react on heating, and 18 of 27 that leave whole, which misses. Another 5 of its slowest cases hadn't ended. No rate was checked for a precursor of Mo, Ru or Hf, on a native oxide, or for any precursor on a layer.", "In r²SCAN+rVV10, 39 bound states moved by 0.02 eV on average (1% of the binding), and by 0.2 eV at most. The tops of 34 fastest reactions moved by 0.11 eV (11% of the barrier): four were lower by 0.1 to 0.5 eV, and three were higher, the worst by 0.8 and 1.2 eV. Once a slower reaction's top fell by 0.5 eV, which made it the fastest. Both searches share their potentials and their rules for sites, so they can miss the same path.", "Outside the rates, energies are electronic ones, extrapolated to no smearing, with no zero-point, thermal or entropy terms and no spin–orbit coupling. They hold for this slab and coverage, and the slab's size wasn't varied for this case.", "The face is one ideal slab, without steps, defects or impurities other than any that its description names, and it carries one such molecule in each cell.", "These are calculated steps on ideal slabs, and no forecast of whether or where a film grows, even where the methods agree. A rule that we built on such steps called 22 of 50 published cases of selective deposition rightly (44%), where always saying “no selectivity” gets 25.", "The Si₂N₂O slab isn't in its lowest form. The values here count from the slab as it was prepared, unless they say otherwise."], "doubts": ["This is one patch of 1.2 nm² of one glass, whose sites differ from each other and from other patches'. Its top has tetrahedra that share an edge, which may be unusually reactive."], "binding": {"value": {"quantity": "adsorption energy, which is negative where it binds. With its sign turned it's the barrier to desorption, if none lies in the way of adsorption", "eV": {"r²SCAN+rVV10": -0.3, "HSE06-D3(BJ)": -0.35, "optB88-vdW": -0.35, "rev-vdW-DF2": -0.25, "ωB97M-V": -0.34}, "agreement": "The slab's 5 methods with dispersion agree on the sign, and span 0.10 eV, or 33% of r²SCAN+rVV10's value."}, "relaxed_poses_above_the_lowest_in_r²SCAN+rVV10_eV": "0.00, 0.00, 0.00, 0.00, 0.02, 0.02. These are the relaxations' own energies, before any search for a lower magnetic state.", "held_by": "no bond or hydrogen bond, going by distances", "shortest_distances_Å": {"its H to the face's H": 2.2}, "states": {"the surface alone": {"bonded_neighbours_Å": {"O111": "H112 0.97, Si82 1.62", "H114": "N113 1.01"}, "bader_charges_e": {"O111": -1.47, "H114": 0.39}, "gap_eV": {"r²SCAN+rVV10": 4.45, "HSE06-D3(BJ)": 5.21}, "band_edges_from_the_vacuum_eV": {"r²SCAN+rVV10": {"highest_filled": -5.58, "lowest_empty": -1.13}, "HSE06-D3(BJ)": {"highest_filled": -6.24, "lowest_empty": -1.03}}, "dipole_e_Å": -0.1}, "the free molecule": {"bonded_neighbours_Å": {"Si116": "H117 1.48, H119 1.48, H118 1.48, H120 1.48", "H117": "Si116 1.48"}, "bader_charges_e": {"Si116": 2.77, "H117": -0.69}, "homo_lumo_gap_eV": {"r²SCAN+rVV10": 8.81, "HSE06-D3(BJ)": 9.02}}, "the bound molecule": {"bonded_neighbours_Å": {"O111": "H112 0.97, Si82 1.63", "H114": "N113 1.01", "Si116": "H119 1.48, H118 1.48, H120 1.48, H117 1.49", "H117": "Si116 1.49"}, "bader_charges_e": {"O111": -1.47, "H114": 0.39, "Si116": 2.77, "H117": -0.7, "sum over the atoms from the gas": 0.01}, "gap_eV": {"r²SCAN+rVV10": 4.47, "HSE06-D3(BJ)": 5.23}, "dipole_e_Å": -0.12}}, "vibrations": {"method": "r²SCAN+rVV10, harmonic, with imaginary wavenumbers written as negative", "moving_atoms": "H4Si", "zero_point_energy_less_the_reactants_eV": 0.05, "wavenumbers_per_cm": [2257, 2241, 2235, 2213, 981, 964, 918, 903, 895, 292, 212, 154, 73, 68, 52]}, "positions_Å": "Si82 2.24 5.01 15.46; O111 2.82 4.15 16.72; H112 3.34 3.38 16.44; N113 6.32 2.20 17.06; H114 5.96 2.88 17.71; Si116 5.21 6.04 18.15; H117 5.49 4.73 18.81; H118 3.86 6.50 18.56; H119 5.27 5.86 16.69; H120 6.23 7.02 18.60"}, "reactions": [{"sort": "exchange of its H with the face's O–H", "equation": "O–H* + SiH₄ → O–SiH₃* + H₂", "reacting_bonds": {"where_the_path's_search_began": "at an OH bonded to one Si, with that group's own hydrogen", "bonds_to_form": ["H105–H118", "Si116–O104"], "bonds_to_break": ["O104–H105", "Si116–H118"]}, "outcome": "One saddle was found on the path.", "clusters": "A value “on a cluster” is the slab's in ωB97M-V, plus the named method's less ωB97M-V's on H8OSi2, which is cut from each structure around the reacting atoms, with H on its 3 cut bonds. A gas is its own cluster. Those runs are the DFT code's, all-electron and scalar-relativistic, with the functionals in x2c-TZVPPall with added diffuse functions, and with no counterpoise correction. CCSD(T) is on restricted Hartree–Fock orbitals, with a frozen core and frozen natural orbitals, in x2c-TZVPPall, and MP2 adds the step to x2c-QZVPPall with diffuse functions, without extrapolating. Whatever the cluster leaves out, such as most of a molecule's binding by dispersion, stays the hybrid's. As a test of the cut, the change from r²SCAN+rVV10 to ωB97M-V in the barrier differs by 0.01 eV between cluster and slab, or 1% of that value.", "values": [{"quantity": "barrier, from the bound molecule to the highest saddle", "eV": {"r²SCAN+rVV10": 1.39, "HSE06-D3(BJ)": 1.38, "optB88-vdW": 1.41, "rev-vdW-DF2": 1.35, "ωB97M-V": 1.54}, "agreement": "The slab's 5 methods with dispersion span 0.19 eV, or 14% of r²SCAN+rVV10's value."}, {"quantity": "energy of the highest saddle, from the reactants apart", "eV": {"r²SCAN+rVV10": 1.08, "CCSD(T) on a cluster": 1.28, "HSE06-D3(BJ)": 1.03, "optB88-vdW": 1.06, "rev-vdW-DF2": 1.1, "ωB97M-V": 1.2}, "agreement": "The slab's 5 methods with dispersion agree on the sign, and span 0.17 eV, or 16% of r²SCAN+rVV10's value."}, {"quantity": "energy of the path's last minimum, from the reactants apart. It lies near or above the products apart, and no barrier between the two is known", "eV": {"r²SCAN+rVV10": -0.94, "CCSD(T) on a cluster": -0.99, "HSE06-D3(BJ)": -0.95, "optB88-vdW": -1.0, "rev-vdW-DF2": -0.87, "ωB97M-V": -0.96}, "agreement": "The slab's 5 methods with dispersion agree on the sign, and span 0.13 eV, or 14% of r²SCAN+rVV10's value."}, {"quantity": "reaction energy with the by-product in the gas, from the reactants apart", "eV": {"r²SCAN+rVV10": -1.01, "CCSD(T) on a cluster": -1.04, "HSE06-D3(BJ)": -1.0, "optB88-vdW": -1.07, "rev-vdW-DF2": -0.95, "ωB97M-V": -1.0}, "agreement": "The slab's 5 methods with dispersion agree on the sign, and span 0.12 eV, or 12% of r²SCAN+rVV10's value."}], "states": [{"state": "the path's start", "is": "a minimum", "energy_eV": -0.18, "lengths_Å": {"H105–H118": 2.34, "Si116–O104": 3.17, "O104–H105": 0.96, "Si116–H118": 1.48}, "bonded_neighbours_Å": {"O104": "H105 0.96, Si75 1.64", "H105": "O104 0.96", "Si116": "H119 1.48, H117 1.48, H120 1.48, H118 1.48", "H118": "Si116 1.48"}, "bader_charges_e": {"O104": -1.44, "H105": 0.6, "Si116": 2.77, "H118": -0.69, "sum over the atoms from the gas": 0.01}, "gap_eV": {"r²SCAN+rVV10": 4.43, "HSE06-D3(BJ)": 5.21}, "dipole_e_Å": -0.15}, {"state": "the saddle", "is": "a saddle", "energy_eV": 1.08, "lengths_Å": {"H105–H118": 1.27, "Si116–O104": 1.79, "O104–H105": 1.07, "Si116–H118": 1.83}, "angles_deg": {"O104–H105–H118": 127, "Si116–H118–H105": 78, "H105–O104–Si116": 84, "H118–Si116–O104": 71}, "imaginary_wavenumber_per_cm": 906, "bonded_neighbours_Å": {"O104": "H105 1.07, Si75 1.71, Si116 1.79", "H105": "O104 1.07", "Si116": "H119 1.48, H120 1.49, H117 1.50, H118 1.83, O104 1.79", "H118": "Si116 1.83"}, "bader_charges_e": {"O104": -1.57, "H105": 0.56, "Si116": 2.88, "H118": -0.6}, "gap_eV": {"r²SCAN+rVV10": 4.52, "HSE06-D3(BJ)": 5.32}, "dipole_e_Å": -0.37}, {"state": "the path's end", "is": "a minimum", "energy_eV": -0.94, "lengths_Å": {"H105–H118": 0.75, "Si116–O104": 1.64, "O104–H105": 2.53, "Si116–H118": 2.97}, "bonded_neighbours_Å": {"O104": "Si75 1.64, Si116 1.64", "H105": "H118 0.75", "Si116": "H119 1.48, H117 1.48, H120 1.49, O104 1.64", "H118": "H105 0.75"}, "bader_charges_e": {"O104": -1.69, "H105": 0.04, "Si116": 2.95, "H118": -0.03}, "gap_eV": {"r²SCAN+rVV10": 4.52, "HSE06-D3(BJ)": 5.32}, "dipole_e_Å": -0.12}, {"state": "the surface after the step", "is": "a minimum", "lengths_Å": {"Si116–O104": 1.62}, "bonded_neighbours_Å": {"O104": "Si116 1.62, Si75 1.63", "Si116": "H119 1.48, H120 1.48, H117 1.49, O104 1.62"}, "bader_charges_e": {"O104": -1.7, "Si116": 2.96}, "gap_eV": {"r²SCAN+rVV10": 4.5, "HSE06-D3(BJ)": 5.3}, "band_edges_from_the_vacuum_eV": {"r²SCAN+rVV10": {"highest_filled": -5.61, "lowest_empty": -1.11}, "HSE06-D3(BJ)": {"highest_filled": -6.26, "lowest_empty": -0.95}}, "dipole_e_Å": -0.11}, {"state": "the leaving gas", "is": "a molecule of H₂", "lengths_Å": {"H105–H118": 0.74}, "bonded_neighbours_Å": {"H105": "H118 0.74", "H118": "H105 0.74"}, "bader_charges_e": {"H105": 0.0, "H118": 0.0}, "homo_lumo_gap_eV": {"r²SCAN+rVV10": 10.91, "HSE06-D3(BJ)": 11.49}}], "vibrations_at_its_top": {"method": "r²SCAN+rVV10, harmonic, with imaginary wavenumbers written as negative", "moving_atoms": "H5OSi", "zero_point_energy_less_the_reactants_eV": -0.05, "wavenumbers_per_cm": [2272, 2225, 2180, 2093, 1480, 1111, 1059, 1035, 981, 867, 803, 765, 696, 443, 364, 225, 191, 161, 86, 51, -897]}, "positions_Å": {"the saddle": "Si75 6.42 8.10 14.64; O104 7.39 8.68 15.92; H105 7.98 9.58 15.93; Si116 7.25 8.98 17.68; H117 6.31 7.82 17.83; H118 8.33 10.26 16.94; H119 8.39 8.61 18.55; H120 6.42 10.11 18.18", "the surface after the step": "Si75 6.43 8.09 14.69; O104 7.32 8.47 16.00; Si116 7.44 9.44 17.29; H117 6.10 9.91 17.75; H119 8.11 8.71 18.39; H120 8.23 10.65 16.97"}}, {"sort": "exchange of its H with the face's N–H", "equation": "N–H* + SiH₄ → N–SiH₃* + H₂", "reacting_bonds": {"where_the_path's_search_began": "at an NH₂ bonded to one Si, with that group's own hydrogen", "bonds_to_form": ["H114–H117", "Si116–N113"], "bonds_to_break": ["N113–H114", "Si116–H117"]}, "outcome": "One saddle was found on the path.", "clusters": "A value “on a cluster” is the slab's in ωB97M-V, plus the named method's less ωB97M-V's on H9NSi2, which is cut from each structure around the reacting atoms, with H on its 3 cut bonds. A gas is its own cluster. Those runs are the DFT code's, all-electron and scalar-relativistic, with the functionals in x2c-TZVPPall with added diffuse functions, and with no counterpoise correction. CCSD(T) is on restricted Hartree–Fock orbitals, with a frozen core and frozen natural orbitals, in x2c-TZVPPall, and MP2 adds the step to x2c-QZVPPall with diffuse functions, without extrapolating. Whatever the cluster leaves out, such as most of a molecule's binding by dispersion, stays the hybrid's. As a test of the cut, the change from r²SCAN+rVV10 to ωB97M-V in the barrier differs by 0.01 eV between cluster and slab, or 1% of that value.", "values": [{"quantity": "barrier, from the bound molecule to the highest saddle", "eV": {"r²SCAN+rVV10": 1.53, "HSE06-D3(BJ)": 1.51, "optB88-vdW": 1.52, "rev-vdW-DF2": 1.45, "ωB97M-V": 1.65}, "agreement": "The slab's 5 methods with dispersion span 0.20 eV, or 13% of r²SCAN+rVV10's value."}, {"quantity": "energy of the highest saddle, from the reactants apart", "eV": {"r²SCAN+rVV10": 1.23, "CCSD(T) on a cluster": 1.4, "HSE06-D3(BJ)": 1.16, "optB88-vdW": 1.17, "rev-vdW-DF2": 1.2, "ωB97M-V": 1.31}, "agreement": "The slab's 5 methods with dispersion agree on the sign, and span 0.15 eV, or 12% of r²SCAN+rVV10's value."}, {"quantity": "reaction energy with all the products on the surface, from the reactants apart", "eV": {"r²SCAN+rVV10": -0.5, "CCSD(T) on a cluster": -0.54, "HSE06-D3(BJ)": -0.53, "optB88-vdW": -0.56, "rev-vdW-DF2": -0.46, "ωB97M-V": -0.52}, "agreement": "The slab's 5 methods with dispersion agree on the sign, and span 0.10 eV, or 20% of r²SCAN+rVV10's value."}, {"quantity": "reaction energy with the by-product in the gas, from the reactants apart", "eV": {"r²SCAN+rVV10": -0.45, "CCSD(T) on a cluster": -0.48, "HSE06-D3(BJ)": -0.45, "optB88-vdW": -0.5, "rev-vdW-DF2": -0.42, "ωB97M-V": -0.45}, "agreement": "The slab's 5 methods with dispersion agree on the sign, and span 0.08 eV, or 18% of r²SCAN+rVV10's value."}, {"quantity": "desorption energy of the by-product, which includes the surface's relaxation afterwards, with no barrier searched for", "eV": {"r²SCAN+rVV10": 0.05, "CCSD(T) on a cluster": 0.06, "HSE06-D3(BJ)": 0.08, "optB88-vdW": 0.06, "rev-vdW-DF2": 0.04, "ωB97M-V": 0.07}, "agreement": "The slab's 5 methods with dispersion agree on the sign, and span 0.04 eV, about a value near zero."}], "states": [{"state": "the saddle", "is": "a saddle", "energy_eV": 1.23, "lengths_Å": {"H114–H117": 1.55, "Si116–N113": 1.85, "N113–H114": 1.07, "Si116–H117": 2.25}, "angles_deg": {"N113–H114–H117": 130, "Si116–H117–H114": 66, "H114–N113–Si116": 91, "H117–Si116–N113": 70}, "imaginary_wavenumber_per_cm": 492, "bonded_neighbours_Å": {"N113": "H115 1.02, H114 1.07, Si84 1.80, Si116 1.85", "H114": "N113 1.07", "Si116": "H119 1.47, H120 1.47, H118 1.50, N113 1.85", "H117": "none"}, "bader_charges_e": {"N113": -1.76, "H114": 0.45, "Si116": 2.82, "H117": -0.58}, "gap_eV": {"r²SCAN+rVV10": 4.29, "HSE06-D3(BJ)": 4.86}, "dipole_e_Å": -0.28}, {"state": "the path's end", "is": "a minimum", "energy_eV": -0.5, "lengths_Å": {"H114–H117": 0.75, "Si116–N113": 1.73, "N113–H114": 2.72, "Si116–H117": 3.53}, "bonded_neighbours_Å": {"N113": "H115 1.01, Si84 1.71, Si116 1.73", "H114": "H117 0.75", "Si116": "H119 1.48, H118 1.49, H120 1.49, N113 1.73", "H117": "H114 0.75"}, "bader_charges_e": {"N113": -2.01, "H114": 0.0, "Si116": 2.9, "H117": 0.01}, "gap_eV": {"r²SCAN+rVV10": 4.51, "HSE06-D3(BJ)": 5.31}, "dipole_e_Å": -0.17}, {"state": "the surface after the step", "is": "a minimum", "lengths_Å": {"Si116–N113": 1.73}, "bonded_neighbours_Å": {"N113": "H115 1.01, Si84 1.71, Si116 1.73", "Si116": "H119 1.48, H118 1.49, H120 1.49, N113 1.73"}, "bader_charges_e": {"N113": -2.02, "Si116": 2.9}, "gap_eV": {"r²SCAN+rVV10": 4.45, "HSE06-D3(BJ)": 5.25}, "band_edges_from_the_vacuum_eV": {"r²SCAN+rVV10": {"highest_filled": -5.73, "lowest_empty": -1.28}, "HSE06-D3(BJ)": {"highest_filled": -6.38, "lowest_empty": -1.13}}, "dipole_e_Å": -0.19}]}], "rates": {"about": "Rates are by transition-state theory, from each named method's energies on r²SCAN+rVV10's structures, with a value for each temperature. The spread is the range of the methods' logarithms. rev-vdW-DF2 and optB88-vdW are close kin, so their agreement shows little. Gases are ideal, with their translation, rigid rotation, symmetry number and spin. Calculated vibrations are r²SCAN+rVV10's harmonic ones, of the whole molecule and of the surface's light atoms that it engages. A small imaginary one counts as real, and any under 50 cm⁻¹ is raised to that. Estimated vibrations come from a rule of ours, which turns a gas's rigid motions into soft vibrations and is fitted to calculated ones, so their prefactors are only typical ones. On 919 calculated states, most of them outside that fit, it misses the free energy's thermal part by 12% on average (about 13-fold in a rate at 280 °C), and by far more with bulky ligands, so it's shifted to match a like calculated state where there is one. Every site is taken to cover 0.2 nm², to match the calculated one, to ignore its neighbours and to trap each molecule that strikes it while it's empty. Desorption follows from that by detailed balance. “At once” marks a constant over kT/h, about 10¹³ s⁻¹, where this theory fails and no spread is given. A reaction's rate is how fast an unreacted site is converted for good, if that were its only reaction. A product can fall back until its by-product leaves, or until a further step uses it up, which is assumed to take a second. Only the time that a site spends unreacted is counted, so a rate can exceed that step's. The rate includes the wait for a molecule, so it can't exceed the collisions, and methods that all reach that limit may still differ on the barrier. Tunnelling, other conformers and a weakly bound molecule's free gliding are left out, so the spread isn't the whole error. These are single steps on an ideal face, and not rates of growth.", "celsius": [150, 250, 350, 450], "gas_pressure_Pa": 10, "log10_collisions_with_a_site_per_second": [4.7, 4.6, 4.6, 4.5], "the_whole_molecule": {"vibrations": "calculated", "entropy_of_adsorption_J_per_mol_K_at_250_C_and_1_bar": -113, "desorption": {"log10_prefactor_per_second_at_250_C": 14.3, "arrhenius_activation_energy_eV_at_250_C": {"r²SCAN+rVV10": 0.19, "rev-vdW-DF2": 0.13, "optB88-vdW": 0.23, "HSE06-D3(BJ)": 0.23, "ωB97M-V": 0.23}, "log10_rate_constant_per_second": {"r²SCAN+rVV10": [12.1, 12.5, 12.8, 13.0], "rev-vdW-DF2": [12.7, 13.0, "at once", "at once"], "optB88-vdW": [11.6, 12.1, 12.4, 12.7], "HSE06-D3(BJ)": [11.5, 12.1, 12.4, 12.6], "ωB97M-V": [11.6, 12.2, 12.5, 12.7], "spread": [1.2, 0.9, null, null]}}, "log10_share_of_sites_taken_if_it_did_not_react": {"r²SCAN+rVV10": [-7.4, -7.9, -8.2, -8.4], "rev-vdW-DF2": [-8.0, -8.4, -8.6, -8.8], "optB88-vdW": [-6.9, -7.5, -7.9, -8.1], "HSE06-D3(BJ)": [-6.8, -7.5, -7.8, -8.1], "ωB97M-V": [-7.0, -7.5, -7.9, -8.2], "spread": [1.2, 0.9, 0.8, 0.7]}}, "reactions": [{"equation": "O–H* + SiH₄ → O–SiH₃* + H₂", "vibrations": "calculated", "over_its_transition_state_from_the_bound_molecule": {"log10_prefactor_per_second_at_250_C": 11.6, "arrhenius_activation_energy_eV_at_250_C": {"r²SCAN+rVV10": 1.27, "rev-vdW-DF2": 1.23, "optB88-vdW": 1.29, "HSE06-D3(BJ)": 1.26, "ωB97M-V": 1.42}, "log10_rate_constant_per_second": {"r²SCAN+rVV10": [-3.5, -0.6, 1.3, 2.7], "rev-vdW-DF2": [-3.1, -0.3, 1.6, 3.0], "optB88-vdW": [-3.8, -0.8, 1.2, 2.6], "HSE06-D3(BJ)": [-3.5, -0.6, 1.3, 2.7], "ωB97M-V": [-5.4, -2.2, 0.0, 1.6], "spread": [2.3, 1.9, 1.6, 1.4]}}, "log10_reverse_rate_constant_per_second": {"r²SCAN+rVV10": [-12.0, -7.5, -4.4, -2.2], "rev-vdW-DF2": [-11.2, -6.8, -3.9, -1.8], "optB88-vdW": [-12.3, -7.8, -4.7, -2.4], "HSE06-D3(BJ)": [-11.4, -7.0, -4.0, -1.9], "ωB97M-V": [-13.5, -8.7, -5.4, -3.1], "spread": [2.3, 1.9, 1.5, 1.3]}, "log10_chance_that_a_colliding_molecule_reacts_before_it_leaves": {"r²SCAN+rVV10": [-15.6, -13.2, -11.5, -10.2], "rev-vdW-DF2": [-15.8, -13.3, -11.6, -10.4], "optB88-vdW": [-15.3, -12.9, -11.3, -10.1], "HSE06-D3(BJ)": [-15.0, -12.7, -11.1, -9.9], "ωB97M-V": [-17.0, -14.3, -12.4, -11.1], "spread": [2.0, 1.6, 1.3, 1.2]}, "log10_rate_per_site_per_second_if_it_were_the_only_reaction": {"r²SCAN+rVV10": [-11.0, -8.6, -6.9, -5.7], "rev-vdW-DF2": [-11.1, -8.7, -7.0, -5.8], "optB88-vdW": [-10.7, -8.3, -6.7, -5.5], "HSE06-D3(BJ)": [-10.4, -8.1, -6.5, -5.4], "ωB97M-V": [-12.4, -9.7, -7.9, -6.5], "spread": [2.0, 1.6, 1.4, 1.1]}}, {"equation": "N–H* + SiH₄ → N–SiH₃* + H₂", "vibrations": "calculated and estimated", "over_its_transition_state_from_the_bound_molecule": {"log10_prefactor_per_second_at_250_C": 10.7, "log10_rate_constant_per_second": {"r²SCAN+rVV10": [-6.4, -3.1, -0.9, 0.7], "rev-vdW-DF2": [-5.4, -2.3, -0.2, 1.3], "optB88-vdW": [-6.2, -3.0, -0.8, 0.8], "HSE06-D3(BJ)": [-6.2, -2.9, -0.8, 0.8], "ωB97M-V": [-7.8, -4.3, -1.9, -0.1], "spread": [2.4, 2.0, 1.7, 1.4]}}, "log10_rate_per_site_per_second_if_it_were_the_only_reaction": {"r²SCAN+rVV10": [-13.8, -11.1, -9.2, -7.8], "rev-vdW-DF2": [-13.4, -10.7, -8.9, -7.5], "optB88-vdW": [-13.1, -10.5, -8.6, -7.3], "HSE06-D3(BJ)": [-13.0, -10.4, -8.6, -7.3], "ωB97M-V": [-14.8, -11.8, -9.8, -8.3], "spread": [1.8, 1.4, 1.2, 1.0]}}]}, "run_times": ["placing of the adsorbate's starts, by geometry alone: 3 s on 4 vCPUs (AMD EPYC).", "relaxations with a learned potential, and not DFT, 2 runs (120 atoms): 1 to 25 s each on one shared H100.", "anneals by molecular dynamics, and relaxations with a learned potential, and not DFT, 3 runs (118 to 120 atoms): 32 to 75 s each on one shared H100.", "search for poses with the learned potential PET-MAD-S 1.6.0 and D3 (120 atoms): 1,651 s on 16 vCPUs (AMD EPYC).", "r²SCAN+rVV10 relaxation, with the learned potential PET-MAD choosing the steps, 14 runs (115 to 120 atoms): 35 to 229 s each on 16 vCPUs (AMD EPYC, Intel Xeon).", "r²SCAN+rVV10 single point, with a search for lower electronic states, 15 runs (115 to 120 atoms): 37 to 186 s each on 16 vCPUs (AMD EPYC, Intel Xeon).", "r²SCAN+rVV10 relaxation of a molecule in the DFT code, with the learned potential PET-MAD choosing the steps, 3 runs (2 to 5 atoms): 12 to 37 s each on 8 vCPUs (AMD EPYC, Intel Xeon).", "r²SCAN+rVV10 single point of a molecule in the DFT code, with a search for lower electronic states, 3 runs (2 to 5 atoms): 35 to 62 s each on 8 vCPUs (AMD EPYC, Intel Xeon).", "search for the step's paths with the learned potential PET-MAD and D3(BJ), 2 runs (120 atoms): 3,169 to 4,199 s each on 16 vCPUs (AMD EPYC).", "first guesses at the step's saddles with the learned potential PET-MAD and D3(BJ), 2 runs (120 atoms): 519 to 656 s each on 16 vCPUs (AMD EPYC).", "searches for saddles and their ends with a learned potential, and not DFT, 6 runs (120 atoms): 29 to 150 s each on one shared H100.", "turning groups about their bonds, with no energies, 2 runs: 4 s each on 4 vCPUs (AMD EPYC).", "checks of the proposed structures with the learned potential PET-MAD and D3(BJ), 2 runs (120 atoms): 250 to 329 s each on 8 vCPUs (AMD EPYC).", "r²SCAN+rVV10 search for saddles and their ends in the DFT code, with the learned potential PET-MAD choosing the steps, 2 runs (120 atoms): 671 to 767 s each on 32 vCPUs (Intel Xeon).", "rev-vdW-DF2 single point of a molecule in the DFT code, with a search for lower electronic states, 3 runs (2 to 5 atoms): 18 to 46 s each on 8 vCPUs (AMD EPYC, Intel Xeon).", "optB88-vdW single point of a molecule in the DFT code, with a search for lower electronic states, 3 runs (2 to 5 atoms): 16 to 34 s each on 8 vCPUs (AMD EPYC, Intel Xeon).", "HSE06-D3(BJ) single point of a molecule in the DFT code, with a search for lower electronic states, 3 runs (2 to 5 atoms): 19 to 45 s each on 8 vCPUs (AMD EPYC, Intel Xeon).", "ωB97M-V single point of a molecule in the DFT code, with a search for lower electronic states, 3 runs (2 to 5 atoms): 43 to 125 s each on 8 vCPUs (AMD EPYC, Intel Xeon).", "rev-vdW-DF2 single point, with a search for lower electronic states, 2 runs (115 to 120 atoms): 25 to 83 s each on 16 vCPUs (AMD EPYC, Intel Xeon).", "optB88-vdW single point, with a search for lower electronic states, 2 runs (115 to 120 atoms): 29 to 155 s each on 16 vCPUs (AMD EPYC, Intel Xeon).", "HSE06-D3(BJ) single point, with a search for lower electronic states (115 atoms): 16 s on one H200.", "ωB97M-V single point, with a search for lower electronic states (115 atoms): 33 s on one H200.", "rev-vdW-DF2 single points on 4 structures in the DFT code, with a search for lower electronic states, 2 runs (120 atoms): 154 to 178 s each on 16 vCPUs (AMD EPYC, Intel Xeon).", "optB88-vdW single points on 4 structures in the DFT code, with a search for lower electronic states, 2 runs (120 atoms): 127 to 256 s each on 16 vCPUs (AMD EPYC, Intel Xeon).", "HSE06-D3(BJ) single points on 4 structures in the DFT code, with a search for lower electronic states, 2 runs (120 atoms): 494 to 510 s each on 16 vCPUs (AMD EPYC).", "ωB97M-V single points on 4 structures in the DFT code, with a search for lower electronic states, 2 runs (120 atoms): 1,698 to 3,633 s each on 16 vCPUs (AMD EPYC, Intel Xeon).", "r²SCAN+rVV10 force constants by finite differences in the DFT code, 7 runs (115 to 120 atoms): 160 to 855 s each on 16 vCPUs (AMD EPYC, Intel Xeon).", "r²SCAN+rVV10 force constants by finite differences in the DFT code, 2 runs (2 to 5 atoms): 44 to 286 s each on 8 vCPUs (Intel Xeon).", "HSE06-D3(BJ) single point, with a search for lower electronic states (120 atoms): 266 s on 16 vCPUs (Intel Xeon).", "ωB97M-V single point, with a search for lower electronic states (120 atoms): 438 s on 16 vCPUs (AMD EPYC).", "single points of a molecule or a capped cluster in HSE06-D3(BJ), ωB97M-V, r²SCAN+rVV10, in a triple-zeta basis, in the DFT code, 13 runs (2 to 12 atoms): 4 to 14 s each on 8 vCPUs (Intel Xeon).", "CCSD(T) of a molecule or a capped cluster in a triple-zeta basis, with MP2 in a quadruple-zeta one, in the DFT code, 13 runs (2 to 12 atoms): 5 to 50 s each on 8 vCPUs (AMD EPYC, Intel Xeon)."]}